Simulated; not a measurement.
{"formula": "Li2PtH6", "space_group": "Fm-3m", "property": "point defect", "of": {"defect": "H vacancy"}, "method": {"name": "DD-RSH-CAM supercell at one k-point, with the atoms held where r²SCAN left them after a search in PBEsol, and corrected for its size", "program": "VASP 6.6.1, with our DFT code for the band gap and the permittivities, and pydefect 0.10.1 for the correction", "known_error": "Seven anion vacancies' levels were 0.2 eV from measured ones on average."}, "notes": ["Charges from +1 to −1 were calculated, in a supercell of 72 atoms whose images lie 9.5 Å apart. There, at one mean-value k-point, away from Γ, VASP relaxed six defect structures with PBEsol, and then, with r²SCAN, the best at each charge that the defect held. A relaxation stops, often at its first step in the second functional, once it is predicted to gain under 4 meV more in the first or 8 meV in the second, and that gain is counted. One that runs out of steps may have up to 50 meV left. The size correction (after Kumagai and Oba) uses a static permittivity of 12.3.", "The remaining notes are on the crystal's structure and ground state.", "The gap in r²SCAN is typically 20 to 30% too narrow, by our tests."], "structure": {"cell": {"a": 6.692}, "sites": [["Li", "8c", 0.25, 0.25, 0.25], ["Pt", "4a", 0, 0, 0], ["H", "24e", 0.2436, 0, 0]], "relaxed_in": "r²SCAN", "starting_structure": "a calculated one from the Materials Project"}, "values": {"host_band_gap_eV": 4.91, "stable_charges": [1, 0, -1], "transition_levels": [{"charges": "+1/0", "above_valence_band_eV": 3.26, "below_conduction_band_eV": 1.65}, {"charges": "0/-1", "above_valence_band_eV": 3.59, "below_conduction_band_eV": 1.32}]}, "ground_state": {"method": "r²SCAN", "program": "our DFT code", "energy_above_hull_meV_per_atom": 0, "magnetic_order": "none"}, "notes_on_the_results": {"notes": ["VASP then ran DD-RSH-CAM on three of the defect's structures and on the perfect cell, with the atoms held. Those are the states that were stable in r²SCAN or might become so, and the hybrid hasn't tested any other charge. The valence-band top is the perfect cell's highest level, moved by r²SCAN's step from its k-point to the true top, and the gap of 4.9 eV is DD-RSH-CAM's by our DFT code. These values leave out spin–orbit coupling, which narrows the ground state's gap by 0.06 eV. DD-RSH-CAM's share of exact exchange falls from 100% at short range to 26% at long range, which is the inverse of the crystal's electronic permittivity, and is half way between at 0.4 Å. Where a band edge is made of d levels whose shell isn't full, DD-RSH-CAM's gap can be far too wide: by 1 to 3 eV in the monoxides from MnO to NiO (Liu et al., 2020, J. Phys.: Condens. Matter 32, 015502). In our tests it is 0.7 eV too wide in TiO₂, whose shell is empty, and in LiCoO₂, whose cobalt has no moment, it is 6.5 eV where HSE06 gives 4.2.", "As the Fermi level rises through the gap, the defect's charge goes from +1 to 0, then −1. (+1/0) lies 3.26 eV above the valence-band top and 1.65 eV below the conduction-band bottom. (0/−1) lies 3.59 eV above the valence-band top and 1.32 eV below the conduction-band bottom.", "Counting from the valence-band top, the study from r²SCAN's energies, in HSE06's gap of 3.9 eV, has (+1/0) at 2.48 eV; (0/−1) at 3.06 eV. That puts (+1/0) 1.42 eV and (0/−1) 0.84 eV below HSE06's conduction-band bottom.", "At a charge of +1, its nearest Pt (at first 1.63 Å away) moves by under 0.05 Å on average. At a charge of 0, with one unpaired electron and 61% of the atoms' spin on one Pt, its nearest Pt (at first 1.63 Å away) moves by under 0.05 Å on average. At a charge of −1, its nearest Pt (at first 1.63 Å away) moves by under 0.05 Å on average."]}, "run_times": {"this_property": ["Our DFT code, r²SCAN DFPT permittivity and Born charges with their ground state (9 atoms, 5×5×5 k-mesh, further k-points of its own for the field's response): 6 s on 4 vCPUs (AMD EPYC).", "Our DFT code, RPA@r²SCAN dielectric matrix at one q-point with its ground state (9 atoms, 2×2×2 k-mesh, 672 empty bands, 150 eV screening cutoff): 9 s on 4 vCPUs (Intel Xeon).", "Our DFT code, DD-RSH-CAM single point (9 atoms, 4×4×4 k-mesh): 6 s on 16 vCPUs (Intel Xeon).", "Our DFT code, DD-RSH-CAM's screened stand-in single point with band energies (9 atoms, 4×4×4 k-mesh, bands at 2 k-points): 8 s on 16 vCPUs (Intel Xeon).", "Our DFT code, HSE06 single point with band energies (9 atoms, 4×4×4 k-mesh, bands at 2 k-points): 4 s on 16 vCPUs (Intel Xeon).", "Our DFT code, r²SCAN single point with band energies (9 atoms, 6×6×6 k-mesh, bands at 4 k-points): 3 s on 4 vCPUs (AMD EPYC).", "Our DFT code, r²SCAN DFPT Γ-point phonons, permittivity and Born charges with their ground state (9 atoms, 5×5×5 k-mesh, 6×6×6 k-mesh for the field's response in a reduced basis, 10×10×10 k-mesh for the sum of the electric susceptibility): 71 s on 4 vCPUs (Intel Xeon).", "pydefect, finite-size charge corrections, 7 runs: 2 to 3 s each on 4 vCPUs (AMD EPYC), summing to 16 s.", "Its runs, timed or not, include those on the perfect crystal, and the semilocal search for the defect's structures."]}}